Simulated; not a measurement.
{"formula": "PdGa", "space_group": "P2_13", "property": "phonon spectrum", "method": {"name": "harmonic phonons by finite displacements in r²SCAN", "program": "The DFT code for the forces and phonopy 4.13 for the interpolation, with our own scripts for the force constants and sums", "known_error": "In our tests on crystals that r²SCAN makes metals without moments, the entropy at 298 K was typically 2% from the measured one and at worst 13% too low (13 crystals), the highest optical frequency at Γ, without any longitudinal shift, typically 4% and at worst 14% (14), and the zone's boundary wasn't tested."}, "notes": ["The force constants are from frozen waves at 5 distinct wavevectors, on a superlattice that is at least 13 Å across.", "The electrons are smeared by 0.15 eV, which weakens any anomaly that comes from the Fermi surface.", "The sums over the modes are given whether or not the crystal survives to each temperature, and leave out anharmonicity, thermal expansion and the electrons' part.", "The k-points can move a metal's low modes far: in our tests a denser mesh raised one by half in one metal, and made a large imaginary one real in another.", "An instability that the Fermi surface causes between the calculated wavevectors could be missed, as could a weak one to a uniform strain.", "The Debye temperature is that of a Debye spectrum with the same mean frequency, and can lie far from the usual one, which rests on the sound waves.", "The dispersion's lines are in the reciprocal axes of the conventional cell, and run from Γ up to the wave that doubles the primitive cell. A point with * is interpolated, which is least sure for the lowest branches, and can make a real mode imaginary."], "caution": "The crystal's structure or ground state is in some doubt; see the notes after the results.", "values": {"has_imaginary_modes": false, "highest_frequency_cm-1": 237, "optical_frequencies_at_gamma_cm-1": [98, 98, 108, 108, 108, 110, 117, 117, 117, 161, 161, 164, 164, 164, 178, 178, 178, 186, 231, 231, 231], "frequencies_at_zone_boundary_cm-1": {"X": [70, 70, 74, 74, 101, 101, 105, 105, 124, 124, 135, 135, 142, 142, 152, 152, 169, 169, 185, 185, 212, 212, 237, 237], "R": [85, 85, 85, 85, 101, 101, 101, 101, 128, 128, 128, 128, 137, 137, 137, 137, 183, 183, 183, 183, 225, 225, 225, 225], "M": [85, 85, 91, 91, 95, 95, 97, 97, 120, 120, 137, 137, 148, 148, 154, 154, 165, 165, 185, 185, 221, 221, 231, 231]}, "dispersion_cm-1": {"(ζ, 0, 0)": {"ζ = 0": [0, 0, 0, 98, 98, 108, 108, 108, 110, 117, 117, 117, 161, 161, 164, 164, 164, 178, 178, 178, 186, 231, 231, 231], "ζ = 1/8*": [20, 21, 39, 97, 100, 104, 106, 108, 112, 115, 118, 122, 156, 160, 162, 165, 170, 176, 177, 179, 191, 229, 232, 233], "ζ = 1/4*": [39, 41, 74, 92, 95, 103, 106, 107, 109, 115, 122, 129, 152, 155, 157, 165, 171, 173, 177, 181, 198, 225, 235, 235], "ζ = 3/8*": [56, 59, 82, 86, 99, 101, 104, 107, 116, 120, 125, 134, 146, 150, 151, 161, 167, 171, 183, 184, 205, 219, 236, 237], "ζ = 1/2": [70, 70, 74, 74, 101, 101, 105, 105, 124, 124, 135, 135, 142, 142, 152, 152, 169, 169, 185, 185, 212, 212, 237, 237]}, "(ζ, ζ, 0)": {"ζ = 0": [0, 0, 0, 98, 98, 108, 108, 108, 110, 117, 117, 117, 161, 161, 164, 164, 164, 178, 178, 178, 186, 231, 231, 231], "ζ = 1/8*": [27, 29, 55, 97, 100, 102, 105, 107, 113, 115, 120, 121, 154, 158, 162, 166, 170, 175, 177, 179, 193, 228, 232, 233], "ζ = 1/4*": [52, 55, 90, 96, 97, 99, 101, 112, 112, 116, 125, 126, 146, 153, 159, 162, 169, 175, 177, 182, 204, 224, 233, 234], "ζ = 3/8*": [73, 76, 87, 92, 94, 96, 103, 107, 119, 120, 130, 139, 145, 149, 154, 159, 161, 170, 182, 185, 215, 222, 232, 233], "ζ = 1/2": [85, 85, 91, 91, 95, 95, 97, 97, 120, 120, 137, 137, 148, 148, 154, 154, 165, 165, 185, 185, 221, 221, 231, 231]}, "(ζ, ζ, ζ)": {"ζ = 0": [0, 0, 0, 98, 98, 108, 108, 108, 110, 117, 117, 117, 161, 161, 164, 164, 164, 178, 178, 178, 186, 231, 231, 231], "ζ = 1/8*": [34, 34, 67, 98, 98, 100, 104, 108, 113, 117, 118, 123, 154, 155, 162, 165, 170, 176, 177, 179, 195, 228, 232, 234], "ζ = 1/4": [63, 63, 92, 93, 95, 102, 107, 112, 114, 119, 119, 132, 145, 150, 155, 158, 161, 178, 182, 184, 209, 225, 232, 233], "ζ = 3/8*": [81, 82, 88, 88, 97, 99, 105, 106, 119, 125, 126, 133, 139, 141, 145, 146, 170, 179, 185, 186, 220, 223, 229, 229], "ζ = 1/2": [85, 85, 85, 85, 101, 101, 101, 101, 128, 128, 128, 128, 137, 137, 137, 137, 183, 183, 183, 183, 225, 225, 225, 225]}}, "density_of_states": {"bin_width_cm-1": 20, "percent_of_modes": [0, 1, 2, 5, 15, 17, 11, 15, 11, 8, 4, 12]}, "mean_frequency_cm-1": 142, "mean_frequency_by_element_cm-1": {"Pd": 132, "Ga": 153}, "debye_temperature_of_the_mean_frequency_K": 273, "widest_gap_cm-1": 0, "zero_point_energy_meV_per_atom": 26.5, "vibrational_free_energy_meV_per_atom": {"50 K": 26, "100 K": 22, "200 K": 0, "298 K": -32, "600 K": -176, "1000 K": -426}, "vibrational_entropy_J_per_K_mol_atoms": {"50 K": 3.7, "100 K": 12.9, "200 K": 27.2, "298 K": 36.5, "600 K": 53.5, "1000 K": 66.2}, "isochoric_heat_capacity_J_per_K_mol_atoms": {"50 K": 8.5, "100 K": 17.6, "200 K": 22.7, "298 K": 23.9, "600 K": 24.7, "1000 K": 24.8}, "isochoric_specific_heat_at_298_K_J_per_g_K": 0.271, "mean_on_site_force_constant_N_per_m": {"Pd": 121, "Ga": 108}, "rms_displacement_along_one_axis_at_298_K_Å": {"Pd": 0.079, "Ga": 0.086}, "rms_displacement_along_one_axis_at_0_K_Å": {"Pd": 0.037, "Ga": 0.043}}, "structure": {"cell": {"a": 4.905}, "sites": [["Pd", "4a", 0.3581, 0.3581, 0.3581], ["Ga", "4a", 0.6571, 0.6571, 0.6571]], "relaxed_in": "r²SCAN", "starting_structure": "a measured one from the Crystallography Open Database"}, "ground_state": {"method": "r²SCAN", "program": "dft", "energy_above_hull_meV_per_atom": 0, "magnetic_order": "none"}, "notes_on_the_results": {"notes": ["The zone's boundary is listed only where a wave doubles the cell. The softest mode there has 59% of its kinetic energy on Pd and 41% on Ga, and moves the atoms mostly across the wavevector.", "The spectrum has no gap wider than 6 cm⁻¹.", "The remaining notes are on the crystal's structure and ground state.", "Learned potentials relaxed some other structures of this formula and put them higher, and DFT didn't calculate them, so one may still be lower."]}, "run_times": {"this_property": ["r²SCAN single point (8 atoms, 1,024 k-points): 21 s on 4 vCPUs (AMD EPYC).", "r²SCAN single point, 29 runs: from 25 s (8 atoms, 1,024 k-points) to 4.5 min (32 atoms, 256 k-points) on 16 vCPUs, summing to 39 min.", "phonopy, phonon spectrum and thermal properties from given force constants (8 atoms): 2 s on 4 vCPUs (AMD EPYC).", "phonopy, phonon density of states from given force constants (8 atoms): 1 s on 4 vCPUs (AMD EPYC).", "phonopy, phonon dispersion from given force constants (8 atoms): 2 s on 4 vCPUs (AMD EPYC).", "Together these used 11 vCPU-hours."]}}